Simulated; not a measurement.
{"formula": "Mg2HfO4", "space_group": "Fd-3m", "property": "effective masses", "method": {"name": "r²SCAN without spin–orbit coupling or phonons, as the bare bands' conductivity masses, averaged over each edge's carriers at 300 K", "program": "The DFT code and BoltzTraP2 26.3.1", "known_error": "In our tests against HSE06 with spin–orbit coupling, r²SCAN's mean masses were 8% off for the electrons of 12 semiconductors and 13% off for the holes of nine, which were mostly too light."}, "notes": ["The distance to the next band is the least at one k-point, among the states within 0.1 eV of the edge.", "The remaining notes are on the crystal's structure and ground state.", "The gap in r²SCAN is typically 20 to 30% too narrow, by our tests."], "structure": {"origin_choice": 2, "cell": {"a": 8.603}, "sites": [["Mg", "16c", 0, 0, 0], ["Hf", "8b", 0.375, 0.375, 0.375], ["O", "32e", 0.2433, 0.2433, 0.2433]], "relaxed_in": "r²SCAN", "starting_structure": "a calculated one from the Open Quantum Materials Database"}, "values": {"electron_mass_mₑ": 0.41, "electron_density_of_states_mass_mₑ": 0.4, "effective_density_of_conduction_states_at_300_K_per_cm3": 6.4e+18, "conduction_bottom_at": "Γ", "distance_to_the_next_conduction_band_eV": 1.36, "hole_mass_mₑ": 2.2, "hole_density_of_states_mass_mₑ": 8.4, "effective_density_of_valence_states_at_300_K_per_cm3": 6.1e+20, "valence_top_at": "X", "distance_to_the_next_valence_band_eV": 0.0}, "ground_state": {"method": "r²SCAN", "program": "dft", "energy_above_hull_meV_per_atom": 78, "magnetic_order": "none"}, "notes_on_the_results": {"notes": ["Two bands meet at the valence top."]}, "run_times": {"this_property": ["r²SCAN single point with band energies, 3 runs (14 atoms, 4×4×4 k-mesh): from 6 s (bands at 1 k-point) to 12 s (bands at 26 k-points) on 4 vCPUs (AMD EPYC), summing to 25 s.", "r²SCAN single point with band energies, 4 runs (14 atoms, 4×4×4 k-mesh): from 9 s (bands at 245 k-points) to 14 s (bands at 320 k-points) on 16 vCPUs (AMD EPYC), summing to 42 s.", "BoltzTraP2, band interpolation and Boltzmann transport (14 atoms, 7 bands, 371 irreducible k-points): 14 s on 4 vCPUs (AMD EPYC).", "Together these used 14 vCPU-minutes."]}}